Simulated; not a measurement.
{"formula": "MoCo2B4", "space_group": "Immm", "property": "Seebeck coefficient against doping and temperature", "of": {"carriers": "holes"}, "method": {"name": "Boltzmann equation at a constant relaxation time, on HSE06's bands with spin–orbit coupling, as our own script fitted them to its levels and r²SCAN's", "program": "The DFT code and BoltzTraP2 26.3.1", "known_error": "In our tests on five undoped semimetals at 300 K, it had the wrong sign in two, and missed the measured coefficients by 8 to 79 μV/K, while it gave another, Fe₂VAl, a false gap of about 1 eV. In later tests with the DFT code on ScAs and WSi₂, whose bands overlap by over 1 eV, it had the right signs, and missed their small coefficients by up to 7 μV/K. Our only test on a doped crystal whose bands overlap by over 0.1 eV in r²SCAN was Cu₃SbSe₄, which is really a semiconductor, and there it missed measured coefficients by up to 370 μV/K."}, "notes": ["Each mass is that of one parabolic band with as many holes and the same conductivity or Seebeck coefficient. Those are of the holes alone, and count the undoped crystal's own among them.", "The values without an axis are for grains of all orientations side by side.", "While one sign of carrier conducts, the coefficient depends on how the relaxation time changes with energy, and not on its length. The second set of values has scattering in proportion to the density of states, which in doped crystals missed measurements by more, nearly always falling short, and sometimes had the wrong sign. Among undoped semimetals it had the measured sign in CoSi, NbP, NbAs, TaAs and ScAs, but on r²SCAN's bands not in Fe₂VAl.", "Doping only moves the Fermi level in the static crystal's bands, which is crude at 10²¹ per cm³. Phonon drag and polarons are left out, and whether the crystal can be so doped or so heated isn't calculated.", "The remaining notes are on the crystal's structure and ground state.", "r²SCAN puts the magnetic metals Cr, Fe and Co too low in energy beside many of their compounds, so one that has been made can seem unstable, most of all where that element is among its competing phases."], "caution": "Some of these results are doubtful; see the notes after them.", "values": {"seebeck_coefficient_microvolt_per_K": null}, "structure": {"cell": {"a": 3.013, "b": 3.045, "c": 12.366}, "sites": [["Mo", "2a", 0, 0, 0], ["Co", "4j", 0.5, 0, 0.1855], ["B", "4i", 0, 0, 0.425], ["B", "4j", 0.5, 0, 0.3477]], "relaxed_in": "r²SCAN", "starting_structure": "a calculated one from the Materials Project"}, "ground_state": {"method": "r²SCAN", "program": "dft", "energy_above_hull_meV_per_atom": 12, "magnetic_order": "none"}, "notes_on_the_results": {"notes": ["The interpolation misses further points by about 24 meV, which is more than our check allows. So the figures are only a guide, and aren't counted as this crystal's values.", "The bands are r²SCAN's, corrected by a fit to HSE06's own levels at 84 k-points. Near the edges the fit misses a point that is left out of it by about 8 meV, on average.", "The bands have an overlap of 1.63 eV, against an overlap of 1.20 eV in r²SCAN with spin–orbit coupling. A narrow gap or an overlap can change much with the method, and these results with it.", "Within 0.3 eV of their top, the valence bands have maxima at a point near k = (0.41, 0.32, 0) (4 valleys). Here k is in the reciprocal axes of the conventional cell. Valleys with a barrier of under 15 meV between them count as one.", "BoltzTraP2 interpolated the bands from 642 k-points that symmetry leaves distinct, and misses further points in and around the overlap by about 24 meV.", "If the real crystal has a gap, even HSE06 may leave it too narrow or closed, since the structure was relaxed without one, which can move the bonds that set it.", "The undoped crystal's own electrons and holes change the coefficient by 10 μV/K or more up to 10²¹ per cm³ at 300 K, up to 10²¹ at 600 K and up to 10²¹ at 900 K, and the second set's often at heavier doping and lower temperature too. Those values, of which some even have their sign reversed, hang on the overlap, and on giving electrons and holes the same relaxation time.", "The undoped values hang on the overlap, and the coefficient above all on the assumption that electrons and holes have the same relaxation time. At 300, 600 and 900 K the two sets disagree even in its sign, so the bands alone don't settle it.", "No doping that was calculated gives the coefficient the carriers' own sign, so they have no power factor."]}, "run_times": {"this_property": ["r²SCAN+SOC single point with band energies, 8 runs (7 atoms, 1,125 k-points): from 13 s (bands at 128 k-points) to 16 s (bands at 89 k-points) on 16 vCPUs (AMD EPYC), summing to 1.9 min.", "Gaussian-process model of a hybrid's correction to the bands, 4 runs: 1 to 2 s each on 4 vCPUs (AMD EPYC), summing to 5 s.", "HSE06+SOC single point with band energies, 3 runs (7 atoms, 147 k-points, light settings): from 5.0 min (bands at 16 k-points) to 6.8 min (bands at 20 k-points) on 16 vCPUs (AMD EPYC), summing to 17 min.", "BoltzTraP2, band interpolation and Boltzmann transport (7 atoms, 9 bands, 642 irreducible k-points): 14 s on 4 vCPUs (AMD EPYC).", "BoltzTraP2, band interpolation and search for valleys (7 atoms, 9 bands, 642 irreducible k-points): 8 s on 4 vCPUs (AMD EPYC).", "Together these used 5.0 vCPU-hours."]}}